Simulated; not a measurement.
{"series": "Bi in place of P at the dislocations of AlP", "what_changes": "the dislocation", "about": "These values are gathered from the members' own records, and the series may have further members that aren't given here. A pair of members is compared in the methods that have both. The methods disagree on it if two put it in opposite orders, each by more than any stated margin, and it's otherwise too close to tell if one is within that margin. Signs are counted likewise. A percentage is null where the mean size is within the margin. Agreement between methods doesn't show that they're right.", "quantities": [{"quantity": "the binding energy at the best place found, with the Fermi level at mid-gap unless a note says otherwise, in eV (positive for attraction)", "methods_and_checks": ["Plane-wave PAW DFT, on periodic arrays of dislocations 1 to 4 nm apart. r²SCAN relaxed the structures, and the other methods are single points. This kind of calculation missed its small check against measurements. In Si, r²SCAN binds neutral O 44% and neutral B 90% more strongly than measured, and neutral Au 53% more weakly, though measurements average over sites. A weaker check of sites, mostly against images of nitride alloys, passed with 9 of 10: in eight cases in GaN, AlN and diamond (four from one experiment) r²SCAN puts the solute on the observed side of the core, as its size alone would, and in GaN it picks the dislocation that gathers more Al, but not the one that gathers more Mg. Binding energies in other hosts, and the charge levels, are unchecked."], "members": [{"member": "30° Shockley partial (Al core)", "note": "Its charge is +2 at the core and 0 in the perfect crystal. Its Fermi level is 55% of the way up the gap. In HSE06 the clean cell would itself take up charge at that Fermi level, so the neutral line isn't the true reference there. Its record lists other doubts.", "r²SCAN": 0.5, "HSE06": 0.6}, {"member": "30° Shockley partial (P core)", "note": "In r²SCAN the clean cell would itself take up charge at that Fermi level, so the neutral line isn't the true reference there.", "r²SCAN": 0.64, "HSE06": 0.59, "dielectric-dependent r²SCAN hybrid": 0.61}]}]}